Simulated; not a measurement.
{"formula": "Y3Co2Al5", "space_group": "P4/mbm", "property": "relaxed structure and formation energy", "method": {"name": "r²SCAN", "program": "dft", "known_error": "On magnetic metals in our tests, it missed measured formation enthalpies by 0.08 eV per atom and volumes by 2% on average. Its competing phases and elements may have used any of our builds. Put on one zero, their energies agreed within 0.13 meV per atom in nine of ten, but about one magnetic run in fifty ended in another state."}, "notes": ["A learned potential took the relaxation's first steps, and DFT finished it. No distortion of lower symmetry was looked for, except any that an order of spins or orbitals brings, so the crystal may be unstable against one.", "The hull is built from a list of measured and predicted phases of these elements, in the same method. Most of those were relaxed by a learned potential and then loosely by DFT, which in a few left the potential's cell as it was.", "In our tests the cohesive energies of 22 transition metals missed by 0.4 eV per atom on average, and a compound carries its elements' errors in proportion.", "The states at the Fermi level are averaged over about 0.1 eV.", "A label such as Y1 counts that element's sites, in the structure's order.", "The formation energy is relative to hcp Y (ferromagnetic in r²SCAN, unlike the real metal; the moments lower that metal by about 40 meV per Y atom), ferromagnetic fcc Co (lower in r²SCAN than its usual form) and fcc Al.", "Our list of phases has no other structure of this formula, so none was compared.", "r²SCAN puts the magnetic metals Cr, Fe and Co too low in energy beside many of their compounds, so one that has been made can seem unstable, most of all where that element is among its competing phases. In our tests, the formation energies of CoSb, Co₂P, Zr₂Co, HfCo₂, FeGe, FeSi and Cr₃Si lay about 0.1 to 0.2 eV per atom above measured ones, but those of Pt's alloys with Cr or Fe (CrPt₃, FePt, FePt₃ and Fe₃Pt) lay about as far below.", "r²SCAN can give a metal moments that are too large, or that the real one lacks, and can choose the wrong order."], "structure": {"cell": {"a": 9.589, "c": 4.039}, "sites": [["Y", "2a", 0, 0, 0], ["Y", "4g", 0.1767, 0.6767, 0], ["Co", "4g", 0.3842, 0.8842, 0], ["Al", "2c", 0, 0.5, 0.5], ["Al", "8j", 0.0684, 0.2313, 0.5]], "relaxed_in": "r²SCAN", "before_relaxation": {"source": "a guess, made by putting other elements into another crystal's structure, and relaxing or resizing it with learned potentials", "space_group": "P4/mbm", "cell": {"a": 9.581, "c": 4.023}, "sites": [["Y", "2a", 0, 0, 0], ["Y", "4g", 0.1778, 0.6778, 0], ["Co", "4g", 0.3852, 0.8852, 0], ["Al", "2c", 0, 0.5, 0.5], ["Al", "8j", 0.067, 0.2318, 0.5]]}}, "values": {"formation_energy_eV_per_atom": -0.491, "energy_above_hull_meV_per_atom": 11, "cohesive_energy_eV_per_atom": 4.47, "band_gap_eV": 0.0, "states_at_fermi_level_per_eV_per_atom": 0.58, "unenhanced_sommerfeld_coefficient_mJ_per_K2_per_mol_of_atoms": 1.36, "density_g_per_cm3": 4.65, "volume_Å3_per_atom": 18.57, "magnetic_order": "antiferromagnetic", "kind_of_order_is_decided_in_this_method": true, "net_moment_μB_per_formula_unit": 0.0, "dimensions_of_bonding": 3, "is_polar": false, "nearest_neighbours_Å": {"Co–Al": 2.54, "Y–Co": 2.81, "Y–Al": 3.07}, "neighbours": {"Y1": "8 Al at 3.07 Å and 4 Y at 3.53 Å", "Y2": "3 Co (1 at 2.81 and 2 at 2.86 Å), 10 Al (2 at 3.13, 4 at 3.21 and 4 at 3.22 Å) and 2 Y at 3.53 Å", "Co": "6 Al (4 at 2.54 and 2 at 2.56 Å) and 3 Y (1 at 2.81 and 2 at 2.86 Å)", "Al1": "4 Co at 2.56 Å, 4 Al at 2.66 Å and 4 Y at 3.13 Å [distorted icosahedron]", "Al2": "2 Co at 2.54 Å, 4 Al (1 at 2.66, 1 at 2.72 and 2 at 3.27 Å) and 6 Y (2 at 3.07, 2 at 3.21 and 2 at 3.22 Å)"}, "shortest_distances_of_other_pairs_Å": {"Co–Co": 3.14}, "lowest_mixture_of_other_formulas": [{"formula": "YAl", "space_group": "Pbcm", "share_of_atoms": 0.6, "formation_energy_eV_per_atom": -0.479, "structure_is_by_analogy": true}, {"formula": "CoAl", "space_group": "Pm-3m", "share_of_atoms": 0.4, "formation_energy_eV_per_atom": -0.537, "structure_is_from": "the Materials Project"}], "energy_above_that_mixture_meV_per_atom": 11}, "notes_on_the_results": {"notes": ["The relaxed crystal is itself among the listed phases, one built by analogy with a form of Tm₃Co₂Al₅."]}, "run_times": {"relaxation_and_ground_state": ["The learned potential PET-OMat, first guess at the structure, which DFT may not use (20 atoms): 9 s on 4 vCPUs (AMD EPYC).", "r²SCAN single point, 3 runs (20 atoms): from 18 s (112 k-points, light settings) to 26 s (24 k-points, spin-polarised) on 4 vCPUs (AMD EPYC), summing to 64 s.", "r²SCAN single point, 14 runs (spin-polarised): from 11 s (20 atoms, 112 k-points, light settings) to 89 s (40 atoms, 81 k-points, light settings) on 16 vCPUs (AMD EPYC), summing to 7.7 min.", "r²SCAN relaxation, 3 runs (20 atoms, 108 k-points, spin-polarised): from 22 s to 27 s (both of those: 5 steps) on 16 vCPUs (AMD EPYC), summing to 75 s.", "r²SCAN single point with band energies (20 atoms, 252 k-points, bands at 130 k-points, spin-polarised): 45 s on 16 vCPUs (AMD EPYC).", "Together these used 2.7 vCPU-hours."]}}